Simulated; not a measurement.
{"formula": "TlAg3HfS4", "space_group": "P-43m", "property": "Bader charges", "method": {"name": "r²SCAN+rVV10, with Bader's analysis of the density", "program": "our DFT code", "known_error": "In our tests on over 100 crystals, our DFT code's and VASP's mean charges of an element differed by 0.01 e in the median, and by about 0.3 e at most, in perchlorates, where our DFT code's match a calculation with all the electrons."}, "notes": ["A Bader charge is not an oxidation state: in a salt it's usually smaller, and in an alloy it also counts how the atoms share the space.", "Our own script averages the atoms' charges, and gives any maximum of the density on a bond between two like atoms of a non-metal or metalloid to those atoms.", "The values leave out spin–orbit coupling.", "The remaining notes are on the crystal's structure and ground state.", "r²SCAN+rVV10 puts Cu's and Ag's filled d levels too high, so such a compound's gap is typically 0.6 to 1.1 eV too narrow, and can close.", "With spin–orbit coupling a gap in r²SCAN+rVV10 is usually too narrow, so it needn't be nearer the real one than the gap without."], "values": {"mean_charges_e": {"Tl": 0.68, "Ag": 0.36, "Hf": 2.01, "S": -0.94}, "mean_basin_volumes_Å3": {"Tl": 35.2, "Ag": 24.2, "Hf": 13.7, "S": 29.4}}, "structure": {"cell": {"a": 6.215}, "sites": [["Tl", "1a", 0, 0, 0], ["Ag", "3c", 0, 0.5, 0.5], ["Hf", "1b", 0.5, 0.5, 0.5], ["S", "4e", 0.278, 0.278, 0.278]], "relaxed_in": "r²SCAN+rVV10", "starting_structure": "a calculated one from the Open Quantum Materials Database"}, "ground_state": {"method": "r²SCAN+rVV10", "program": "our DFT code", "energy_above_hull_meV_per_atom": 91, "magnetic_order": "none"}, "run_times": {"this_property": ["Our DFT code, r²SCAN+rVV10 single point with Bader charges (9 atoms, 256 k-points): 26 s on 4 vCPUs (Intel Xeon)."]}}